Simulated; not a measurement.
{"formula": "KCaNb2O6F", "space_group": "Imma", "property": "band gap", "method": {"name": "HSE06, without phonons or spin–orbit coupling, but for the values that name the coupling", "program": "dft"}, "notes": ["HSE06's band edges were sought on its k-mesh, at points where the ground state's bands lie at or near their edges, and where its own levels pointed to a narrower gap. So a place that symmetry doesn't fix is usually taken from those bands, and is only rough.", "Coordinates of k are in the reciprocal axes of the conventional cell."], "structure": {"cell": {"a": 7.372, "b": 7.522, "c": 10.606}, "sites": [["K", "4c", 0.25, 0.25, 0.25], ["Ca", "4a", 0, 0, 0], ["Nb", "4b", 0, 0, 0.5], ["Nb", "4d", 0.25, 0.25, 0.75], ["O", "4e", 0, 0.25, 0.4412], ["O", "4e", 0, 0.25, 0.8173], ["O", "16j", 0.195, 0.0634, 0.6225], ["F", "4e", 0, 0.25, 0.0979]], "relaxed_in": "r²SCAN", "starting_structure": "a calculated one from the Materials Project"}, "values": {"band_gap_eV": 4.41, "gap_type": "indirect", "valence_top_at": "near k = (0, 0.75, 0)", "conduction_bottom_at": "Γ", "least_direct_gap_eV": 4.76, "least_direct_gap_at": "Γ", "band_gap_with_spin_orbit_eV": 4.4}, "ground_state": {"method": "r²SCAN", "program": "dft", "energy_above_hull_meV_per_atom": 13, "band_gap_eV": 3.42, "magnetic_order": "none"}, "notes_on_the_results": {"notes": ["The gap with spin–orbit coupling is HSE06's, less the 0.01 eV that the coupling takes from the gap in r²SCAN on this structure."], "on_the_method": {"known_error": "In our tests on 35 oxides of early transition metals to which it gave over 4 eV, HSE06's gap was always wider than the measured one, mostly an edge of absorption, by 1.0 eV on average."}}, "run_times": {"this_property": ["HSE06 single point with band energies (22 atoms, 16 k-points, bands at 7 k-points): 33 s on 16 vCPUs (Intel Xeon).", "r²SCAN+SOC single point with band energies (22 atoms, 3×3×3 k-mesh, with a search for the band edges over many further k-points): 14 s on 16 vCPUs (Intel Xeon).", "Together these used 13 vCPU-minutes.", "Of these, the runs added for a study of the band edges with spin–orbit coupling (methods run: r²SCAN+SOC) used 3.7 vCPU-minutes.", "A calculation may also rest on runs that weren't added for it."]}}